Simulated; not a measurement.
{"formula": "AuZnGa4", "space_group": "P222", "property": "Mössbauer parameters", "of": {"nucleus": "197Au"}, "method": {"name": "r²SCAN", "program": "dft", "known_error": "Those of linear gold(I) were 11 to 38% too small, and those of square-planar gold(III) up to 1.9 mm/s off, most of all where the measured one is near zero."}, "notes": ["Spin–orbit coupling is left out, which can move the gradients at and beside Au. In our tests it moved some heavy elements' by next to nothing, and Bi's in Bi₂Se₃ by over half.", "Where the asymmetry is near 1, the signs and Vzz's axis say little.", "The line was fitted to shifts from −1.47 to +2.45 mm/s, so one outside that range may be further off."], "caution": "Some of these results are doubtful; see the notes after them.", "structure": {"cell": {"a": 5.526, "b": 6.152, "c": 6.159}, "sites": [["Au", "1a", 0, 0, 0], ["Au", "1g", 0, 0.5, 0.5], ["Zn", "1b", 0.5, 0, 0], ["Zn", "1c", 0, 0.5, 0], ["Ga", "4u", 0.2494, 0.1543, 0.6504], ["Ga", "4u", 0.332, 0.337, 0.2249]], "relaxed_in": "r²SCAN", "starting_structure": "a calculated one from the Alexandria database"}, "values": {"sites": {"Au1": {"isomer_shift_mm_per_s": null, "quadrupole_splitting_mm_per_s": 0.82, "Vzz_1e21_V_per_m2": 6.74, "asymmetry": 0.95, "Vzz_axis": "along b"}, "Au2": {"isomer_shift_mm_per_s": null, "quadrupole_splitting_mm_per_s": 0.88, "Vzz_1e21_V_per_m2": 7.21, "asymmetry": 0.97}}}, "ground_state": {"method": "r²SCAN", "program": "dft", "energy_above_hull_meV_per_atom": 133, "magnetic_order": "none"}, "notes_on_the_results": {"notes": ["The parameters are for atoms at rest. Velocities are for the γ ray of 77.3 keV. The splitting has the sign of eQVzz, for the ground level's tabulated quadrupole moment Q of +547 mb (Stone, IAEA, INDC(NDS)-0833, 2021). A site's number counts its element's sites in the structure's order.", "At Au1 the isomer shift comes out as +2.69 mm/s.", "At Au1, a coarser mesh of k-points changes the quadrupole splitting by 0.05 mm/s.", "At Au2 the isomer shift comes out as +3.54 mm/s.", "At Au2, a coarser mesh of k-points changes the quadrupole splitting by 0.05 mm/s.", "At Au2 the asymmetry is so near 1 that the quadrupole splitting and Vzz have no sign.", "By Löwdin's projections in the DFT code, Au1's d orbitals hold 9.59 electrons, and dxy + dx²−y² − (dxz + dyz)/2 − dz² is −0.06, with z along the axis of Vzz; Au2's d orbitals hold 9.52 electrons, and dxy + dx²−y² − (dxz + dyz)/2 − dz² is +0.03, with z along the axis of Vzz. These counts move charge from anions to cations, so they compare only between sites with like neighbours, and to about 0.03 electron. A positive imbalance makes Vzz more positive, but uneven p orbitals, which aren't counted, often outweigh it.", "The isomer shift is against a source in Pt, from the density at the nucleus by a straight line that is fitted to the measured shifts of 12 sites. It misses those by nearly a fifth of their range, so the shift isn't given as a value."]}, "run_times": {"this_property": ["r²SCAN single point with electric field gradients (12 atoms, 896 k-points): 2.7 min on 4 vCPUs (Intel Xeon).", "r²SCAN single point with electric field gradients on a coarser k-mesh as a check (12 atoms, 420 k-points): 74 s on 4 vCPUs (Intel Xeon).", "r²SCAN single point (12 atoms, 384 k-points): 2.6 min on 4 vCPUs (Intel Xeon).", "Together these used 26 vCPU-minutes."]}}